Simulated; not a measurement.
{"formula": "RbBe2P3O10", "space_group": "C2/c", "property": "point defect", "of": {"defect": "O vacancy", "site": ["O", "8f", 0.1955, 0.115, 0.6018]}, "method": {"name": "r²SCAN supercell at one k-point, searched from several starting structures in PBEsol, corrected for its size, and set against HSE06's band edges", "program": "VASP 6.6.1, with our DFT code for the band edges and the permittivity, and pydefect 0.10.1 for the correction", "known_error": "Seven anion vacancies' levels were 0.6 eV from measured ones on average; formation energies were 0.5 eV off for Schottky and Frenkel pairs, nearly all in halides, and a like calculation of neutral oxygen vacancies was 0.8 eV off."}, "notes": ["Charges from +2 to 0 were calculated, in a supercell of 128 atoms whose images lie 12.2 Å apart. There, at one mean-value k-point, away from Γ, VASP relaxed ten defect structures with PBEsol, and then, with r²SCAN, the best at each charge that the defect held. A relaxation stops, often at its first step in the second functional, once it is predicted to gain under 4 meV more in the first or 8 meV in the second, and that gain is counted. One that runs out of steps may have up to 50 meV left. The size correction (after Kumagai and Oba) uses a static permittivity of 4.7 to 6.1 by axis. Of three sites it is on the one that is lowest at a charge of +2, by 0.84 and 2.53 eV in PBEsol. Its other charges were started only there, and on another site its levels may differ. Of the five sites that O has, only three were calculated.", "The remaining notes are on the crystal's structure and ground state.", "The gap in r²SCAN is typically 20 to 30% too narrow, by our tests."], "caution": "Some of these results are doubtful; see the notes after them.", "structure": {"cell": {"a": 12.213, "b": 8.715, "c": 8.956, "beta": 117.4}, "sites": [["Rb", "4e", 0, 0.2001, 0.25], ["Be", "8f", 0.2438, 0.0438, 0.0623], ["P", "4e", 0, 0.6188, 0.25], ["P", "8f", 0.1828, 0.1849, 0.7467], ["O", "8f", 0.0486, 0.2709, 0.6523], ["O", "8f", 0.106, 0.4727, 0.8763], ["O", "8f", 0.1707, 0.0675, 0.8625], ["O", "8f", 0.1955, 0.115, 0.6018], ["O", "8f", 0.2246, 0.1893, 0.1629]], "relaxed_in": "r²SCAN", "starting_structure": "a measured one from the Crystallography Open Database"}, "values": {"host_band_gap_eV": 7.6, "stable_charges": [2, 0], "further_charges_may_be_stable": true, "transition_levels": [{"charges": "+2/0", "above_valence_band_eV": 2.32, "below_conduction_band_eV": 5.28}], "formation_energy_with_fermi_level_at_valence_band_top_eV": {"+2": -3.01, "+1": -0.56, "0": 1.64}, "formation_energy_with_fermi_level_in_mid_gap_eV": 1.64, "growth_for_these_energies": {"favours_the_defect": "most", "chemical_potentials_from_elements_at_0_K_eV": {"O": -3.4}, "in_equilibrium_with": ["elemental P", "solid RbBePO₄ from the Materials Project", "solid Be₃(PO₄)₂ (structure by analogy)"]}, "opposite_growth": {"chemical_potentials_from_elements_at_0_K_eV": {"O": -1.1}, "in_equilibrium_with": ["O₂ gas at 1000 K and 1 bar"], "adds_to_formation_energy_eV": 2.3}, "capture_of_a_carrier": {"charge_before": 2, "captures": "electron", "zero_phonon_line_eV": 5.15, "relaxation_energy_eV": 4.33, "mean_phonon_energy_meV": 15, "huang_rhys_factor": 291.1, "classical_barrier_to_nonradiative_capture_eV": 0.04, "emission_peak_if_radiative_eV": null, "emission_width_at_300_K_eV": null}}, "ground_state": {"method": "r²SCAN", "program": "our DFT code", "energy_above_hull_meV_per_atom": 0, "magnetic_order": "none"}, "notes_on_the_results": {"notes": ["Aligned by the mean electrostatic potential, HSE06's valence-band top lies 0.87 eV below r²SCAN's, and its conduction-band bottom 0.31 eV above r²SCAN's, whose gap is 6.42 eV with the supercell's settings. Unless it is said below, a deep level stays put while those edges move, so its depth changes by that edge's shift.", "The level (+2/0) takes more than one electron at once (negative U), and there the charge +1 lies 0.12 eV higher.", "At a charge of +2, one P atom nearby moves 1.1 Å away from the site, and then has 4 O at 1.49 to 1.64 Å. At a charge of 0, its nearest P (at first 1.50 Å away) moves about 0.25 Å inwards, and its nearest Be (at first 1.61 Å away) moves about 0.05 Å inwards.", "At a charge of +2 the defect can capture an electron from the conduction-band bottom, which frees 5.15 eV. The atoms then move, by 12.1 amu^½ Å in mass-weighted distance, and give 4.33 eV to phonons, so the emission peaks at 0.82 eV. Of that relaxation, 0.32 eV is the correction for the cell's size, mostly for the ions' polarisation beyond it. The motion and its forces are only those within the cell. By the forces that set off that motion, the phonons' mean energy is 15 meV, and so the Huang–Rhys factor is 291. That makes the band 0.60 eV wide at half its height in the cold, and 1.13 eV at 300 K. The two states' parabolas cross 0.04 eV up, which is the classical barrier to capture without light. Any error in HSE06's gap passes into these energies. This capture is at the level (+2/+1), 2.45 eV above the valence-band top and 5.15 eV below the conduction-band bottom. That isn't among the levels above, since the state at a charge of +1 misses being stable by 0.12 eV where it comes nearest. In that state, with one unpaired electron and 81% of the atoms' spin on one P and two O, its nearest P (at first 1.50 Å away) moves about 0.05 Å outwards, and its nearest Be (at first 1.61 Å away) moves about 0.45 Å outwards. Stiff modes rule the phonons' mean energy, so the Huang–Rhys factor is a lower bound. By these energies so much of what the capture frees goes to phonons that it would hardly give light, so its peak and width are only for information. The electron is taken from its band's edge, though by this method it first traps itself in this crystal, by 1.75 eV, which would lower the zero-phonon line by as much. In our tests in GaN, this method's emission peaks were 0.15 to 0.9 eV too low.", "No run was made at a negative charge, since the search stops where PBEsol shows no level of the defect's own for more electrons, so such a state isn't ruled out.", "O₂ is taken as no richer than at 1000 K and 1 bar, and all else is at 0 K. With the Fermi level less than 1.51 eV above the valence-band top its energy is below zero, so it would form until it had pushed the Fermi level back.", "Only the nearest neighbours are listed, so longer bonds may be left out. HSE06 often makes so wide a gap too narrow, by a few tenths of an eV or, in the widest, by over 2 eV, so levels may lie further from one edge or both than is given, and one just inside the true gap may be missed. The edges' error also passes into the formation energies of charged states, and of those with a shallow or localised carrier."]}, "run_times": {"this_property": ["Our DFT code, r²SCAN single point (32 atoms, 3×3×3 k-mesh): 12 s on 4 vCPUs (AMD EPYC).", "Our DFT code, HSE06 single point with band energies (32 atoms, 16 k-points, bands at 1 k-point): 68 s on 16 vCPUs (AMD EPYC).", "Our DFT code, r²SCAN single point with band energies (32 atoms, 48 k-points, bands at 4 k-points): 10 s on 16 vCPUs (AMD EPYC).", "Our DFT code, r²SCAN DFPT Γ-point phonons, permittivity and Born charges with their ground state (32 atoms, 3×3×3 k-mesh, further k-points of its own for the field's response): 52 s on 16 vCPUs (AMD EPYC).", "pydefect, finite-size charge corrections, 10 runs: 3 to 6 s each on 4 vCPUs, summing to 37 s.", "Its runs, timed or not, include those on the perfect crystal, and any on an element, but not those behind its hull of competing phases."]}}